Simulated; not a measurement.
{"formula": "Cu3Mn3O8", "space_group": "P4_32_12", "property": "orbital make-up of the electronic states", "method": {"name": "r²SCAN+U (U = 3 eV on Cu and 1.7 eV on Mn), with Löwdin's projections of the states", "program": "our DFT code", "known_error": "In our tests on eleven compounds of Cr to Ni, VASP's U, which acts on other orbitals than our DFT code's, gave the d states 1 to 9 points more of the valence edge, in one made the lowest empty state another band's, and moved the d states' centre up by up to 0.4 eV and the anion's p down by up to 0.6 in the five where those were compared, while another choice of orbitals often changes a share by 10 to 60% of itself."}, "notes": ["Our DFT code projects the states on free atoms' orbitals, made orthogonal by Löwdin's method, and our own script averages over energy, so counts and shares are approximate.", "A shell's centre is the mean energy of the middle 80% of its filled states, over all its element's atoms, and its marks are the means around their 10% and 90% points. Its count includes its share of the bonds, so a formally empty shell has one too.", "What a shell has below the lowest energy that is counted, as in the 2s bands of N, O and F, is left out, so its count can be short.", "Energies are from the valence-band top, and states are counted down to −12 eV. A shell may have gaps between its marks, so its centre is a mean and needn't be a level. Weight in a distant band can pull a mark far out, and the centre too.", "The U lowers the filled states of the shell that it acts on and raises the empty ones, so these figures depend on its size.", "The shares of the highest filled and the lowest empty state are means over any states that are degenerate with them. Those within 0.3 eV can differ, since a flatter band nearby can outweigh that state.", "The rest of the states lies in shells that aren't named, such as most elements' outer s, or in no orbital, as between the atoms. Most metals' empty p shells aren't projected on, so their neighbours' counts and shares take in part of that weight.", "The remaining notes are on the crystal's structure and ground state.", "In our tests on ten oxides and oxychlorides of divalent Cu, the gap in r²SCAN with a U missed measured ones by 0.4 eV on average, and was from 1.0 too narrow to 0.4 too wide.", "r²SCAN+U can choose the wrong magnetic order, or give one to a crystal that really has none.", "Where Cu is beyond divalent, the gap and the moments can be false: r²SCAN with a U gave both to LaCuO₃, whose films are paramagnetic metals (Wang et al., arXiv:2504.07369, 2025).", "With a U, an order of the d orbitals can distort a crystal far more than it really does."], "caution": "The crystal's structure or ground state is in some doubt; see the notes after the results.", "structure": {"cell": {"a": 8.384, "c": 8.138}, "sites": [["Cu", "4a", 0.1202, 0.1202, 0], ["Cu", "8b", 0.0046, 0.7583, 0.8636], ["Mn", "4a", 0.6333, 0.6333, 0], ["Mn", "8b", 0.1179, 0.3741, 0.7474], ["O", "8b", 0.0953, 0.143, 0.7591], ["O", "8b", 0.1, 0.3781, 0.9773], ["O", "8b", 0.1165, 0.6359, 0.2587], ["O", "8b", 0.1321, 0.8436, 0.4849]], "relaxed_in": "r²SCAN+U (U = 3 eV on Cu and 1.7 eV on Mn)", "starting_structure": "a calculated one from the Materials Project"}, "values": {"filled_shells": {"Cu 3d": {"electrons_per_atom": 9.5, "centre_eV": -2.3, "lower_mark_eV": -5.4, "upper_mark_eV": -0.6}, "Mn 3d": {"electrons_per_atom": 4.8, "centre_eV": -5.07, "lower_mark_eV": -7.3, "upper_mark_eV": -2.3}, "O 2p": {"electrons_per_atom": 5.0, "centre_eV": -4.67, "lower_mark_eV": -6.9, "upper_mark_eV": -1.8}}, "shares_within_0.3_eV_of_the_valence_band_top_percent": {"Cu 3d": 61, "O 2p": 32, "Mn 3d": 4, "the rest": 3}, "shares_within_0.3_eV_of_the_conduction_band_bottom_percent": {"Mn 3d": 42, "O 2p": 29, "Cu 3d": 18, "the rest": 11}, "shares_of_the_highest_filled_state_percent": {"Cu 3d": 66, "O 2p": 31, "the rest": 3}, "shares_of_the_lowest_empty_state_percent": {"Mn 3d": 43, "Cu 3d": 23, "O 2p": 20, "the rest": 15}, "other_spins_edge_below_the_valence_band_top_eV": 0.39, "other_spins_edge_above_the_conduction_band_bottom_eV": 1.29, "top_and_bottom_have_opposite_spins": false}, "ground_state": {"method": "r²SCAN+U", "program": "our DFT code", "energy_above_hull_meV_per_atom": 9, "magnetic_order": "ferrimagnetic"}, "notes_on_the_results": {"notes": ["The remaining notes are on the crystal's structure and ground state.", "The crystal's relaxation began in space group P4_332 with 56 atoms in the primitive cell, and didn't keep that symmetry.", "The electrons with a U may settle in several states, and this is the lowest that a search found in this cell."]}, "run_times": {"this_property": ["Our DFT code, r²SCAN+U single point with density of states (56 atoms, 4×4×4 k-mesh, 7×7×7 k-mesh for the density of states, spin-polarised): 16 min on 16 vCPUs (AMD EPYC)."]}}